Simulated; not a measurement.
{"fragment": "F", "formula": "F", "covered_by": "Al(CH3)*, 6 in the cell, or 5.9 a nm²", "face": "RhAl(110)", "about": "Part of a network of reactions for the thermal atomic layer deposition of RhAl on itself. The slab was cut from the crystal at rev-vdW-DF2's lattice (a = 2.990 Å), and is 6.4 Å thick, with its lowest 50% of atoms held and Al and Rh outermost. In rev-vdW-DF2 it had the lowest surface energy of 8 endings of 5 low-index faces that aren't polar, each in its smallest cell, at chemical potentials midway between those of the film's equilibria with its two neighbouring solids. In rev-vdW-DF2's tests of this slab with Cl, CO and an adatom, a finer k-mesh than the energies' moved an energy of adsorption by up to 0.04 eV (2.3%), a wider cell (where the site was the same) by 0.009 eV (0.5%), and more held layers by 0.06 eV (3.7%), where the percentages are of those energies' mean size.", "method": "Plane-wave PAW DFT in our DFT code. rev-vdW-DF2 made the structures and vibrations, from starts that learned potentials proposed, and r²SCAN+rVV10, optB88-vdW and RPBE are single points on those structures. optB88-vdW is close kin to rev-vdW-DF2, so their agreement shows little. RPBE has no dispersion, so it binds large fragments too weakly, to the slab and to each other. A star marks what is adsorbed. Energies are electronic, with no zero-point energy unless they say so. PET-MAD ran with D3 dispersion. The slab is Al32Rh32, with its lowest 32 atoms held, in a cell of 1.01 nm² by 25 Å, with a dipole correction. Its k-mesh is 2×2 shifted for structures and 3×3 for energies, which are extrapolated from a Gaussian smearing of 0.2 eV. Each energy had a search for lower electronic states. rev-vdW-DF2's also tested for a magnet, and the other methods have spin only where it found one. In a bond or a structure the slab's atoms are marked (s) and the layer's (l), and z is from the slab's highest atom under the layer alone. Atoms count as bonded within 1.22 times the sum of their covalent radii plus 0.1 Å, and hollows of different stacking aren't told apart. Wavenumbers are with the slab held still, so by the reduced mass the stretch of a bond to one of its atoms is too low, by up to about half where that atom is much the lighter. The layer is held still too, so the stretch of a heavy atom's bond to one of its light atoms can be several times too low. The layer's copies are spectators, and whatever the equation names is added to them. Every structure has that same count, which stay whole on the slab but are arranged anew, and its energy is taken against the layer alone, as its own search arranged it, which needn't be the lowest way. What is added can squeeze the spectators into the rest of a small cell, which can cost more than on a wide face at this coverage. Only a metal atom that is added, bare or in a complex, may bond to spectators, and not if one of its ligands is their like. Any other bond to one counts as another species, and so as another step. Whether such a layer would form, or last at a process's temperature, isn't tested here.", "the_layer_alone_in_rev-vdW-DF2": {"copies_by_their_bonds": {"Al to 2 Al and 2 Rh": 6}}, "known_errors": ["Against 9 binding energies of H, O and small molecules on Ru, Rh and Ir, derived from measurements, the mean absolute error was 0.33 eV (29% of the mean size) in rev-vdW-DF2, 0.49 (43%) in r²SCAN+rVV10, 0.33 (29%) in optB88-vdW and 0.29 (25%) in RPBE. In rev-vdW-DF2, all of them were too strong. RPBE's error is mostly that of NH₃ and two alkanes, which it binds too weakly or not at all. In rev-vdW-DF2, 7 differences between them of over 0.2 eV (0.61 on average) were 25% off, and 100% had the right sign. So rev-vdW-DF2 missed our pass mark (0.2 eV and 25%, with differences under 50% off and 85% right in sign). Trends between faces are barely tested. No measured case had a halogen, a precursor or a large ligand, or was on Mo or a compound.", "That check is of clean faces. Among spectators only two values were checked, water's binding among O on Ru and CO's barrier to burning among O on Rh (with 0.44 of a layer, against the measured 0.5), and the mean absolute error was 0.18 eV (20% of the mean size) in rev-vdW-DF2, 0.33 (37%) in r²SCAN+rVV10, 0.18 (21%) in optB88-vdW and 0.27 (30%) in RPBE. These are too few for a pass.", "A lower arrangement may exist. A fragment that is no step's reactant has seldom had such a start.", "Of 161 random states and tops on covered faces, a search twice as long from another seed found one lower by over 0.1 eV for 29 (18%), by 1.12 eV at most, and only a higher one for 25. It found one for 1 of the 2 that had none.", "In 14 random cases with no spin in the narrower cells, VASP's r²SCAN+rVV10 gave the saddles' heights over their two ends within 0.008 eV of this program's on average (1.0% of their mean size), and 0.04 eV at worst."], "search": "The learned potential PET-MAD relaxed 72 starts, and then 32 changes to the lowest. Some were set aside, as it bonded to a spectator (53 starts). Another learned potential relaxed the lowest again. DFT relaxed 3 of the proposed structures.", "reaction": "F(g) → F*", "its_energy_eV": {"covered": {"rev-vdW-DF2": -5.17, "r²SCAN+rVV10": -4.91, "optB88-vdW": -5.28, "RPBE": -4.65, "range": "0.63 eV, 13% of their mean size (0.37 eV without RPBE)", "signs": "agree"}, "clean": {"rev-vdW-DF2": -4.72, "r²SCAN+rVV10": -4.56, "optB88-vdW": -4.76, "RPBE": -4.29}}, "rise_from_the_clean_face_eV": {"rev-vdW-DF2": -0.45, "r²SCAN+rVV10": -0.36, "optB88-vdW": -0.52, "RPBE": -0.35, "range": "0.17 eV, 40% of their mean size (0.16 eV without RPBE)", "signs": "agree"}, "in_rev-vdW-DF2": {"bonded": "F to 1 Al", "bonded_on_the_clean_face": "F to 1 Al", "bonds_to_the_slab_Å": {"F1–Al(s)": [1.73]}, "bader_charge_e": -0.92, "work_function_eV": {"the_layer_alone": 3.98, "with_it": 4.26}, "to_the_nearest_spectators_Å": ["F1–Al(l) 3.48", "F1–Al(l) 3.48", "F1–Al(l) 3.50"], "structure_Å": "F1 0.00 0.00 2.37; Al(s) -0.03 0.02 0.64; Al(l) 3.29 1.01 1.83; Al(l) 0.15 -3.44 1.83; Al(l) -3.31 -1.02 1.83"}, "notes_on_the_results": {"doubts": ["F*, with the layer, moves an atom of the slab by about 0.78 Å, so it doesn't simply lie on the face as that was cut."]}, "run_times": ["a search for a fragment's layers with the learned potential PET-MAD (124 atoms): 4,062 s on 16 vCPUs (AMD EPYC).", "anneals by molecular dynamics, and relaxations with a learned potential, and not DFT (94 atoms): 53 s on one shared H100.", "relaxations with a learned potential, and not DFT, 2 runs (94 to 95 atoms): 1 to 2 s each on one shared H100.", "rev-vdW-DF2 relaxation of a slab in our DFT code, 8 runs (94 to 95 atoms): 64 to 203 s each on 16 vCPUs (AMD EPYC).", "rev-vdW-DF2 single point on a slab in our DFT code, with a search for lower electronic states, 3 runs (94 to 95 atoms): 23 to 257 s each on 16 vCPUs (AMD EPYC).", "a search for a fragment's poses with the learned potential PET-MAD (65 atoms): 43 s on 16 vCPUs (AMD EPYC).", "a search for a fragment's poses among spectators with the learned potential PET-MAD (95 atoms): 311 s on 16 vCPUs (Intel Xeon).", "r²SCAN+rVV10 single point on a slab in our DFT code, with a search for lower electronic states, 2 runs (94 to 95 atoms): 149 to 433 s each on 16 vCPUs (AMD EPYC, Intel Xeon).", "optB88-vdW single point on a slab in our DFT code, with a search for lower electronic states, 2 runs (94 to 95 atoms): 48 to 52 s each on 16 vCPUs (AMD EPYC, Intel Xeon).", "RPBE single point on a slab in our DFT code, with a search for lower electronic states, 2 runs (94 to 95 atoms): 41 to 44 s each on 16 vCPUs (AMD EPYC).", "rev-vdW-DF2 force constants of an adsorbate by finite differences in our DFT code (95 atoms): 139 s on 16 vCPUs (Intel Xeon)."]}